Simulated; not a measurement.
{"formula": "La2RuPd3Ge4", "space_group": "P-4m2", "property": "Bader charges", "method": {"name": "r²SCAN, with Bader's analysis of the density", "program": "our DFT code", "known_error": "In our tests on over 100 crystals, our DFT code's and VASP's mean charges of an element differed by 0.01 e in the median, and by about 0.3 e at most, in perchlorates, where our DFT code's match a calculation with all the electrons."}, "notes": ["Sites are numbered by element in the order of the structure's list, and are given only where an element's atoms differ by 0.05 e or more.", "A Bader charge is not an oxidation state: in a salt it's usually smaller, and in an alloy it also counts how the atoms share the space.", "Our own script averages the atoms' charges, and gives any maximum of the density on a bond between two like atoms of a non-metal or metalloid to those atoms.", "Electrons between the atoms, as in an electride, count as an atom's unless the density has a maximum there."], "values": {"mean_charges_e": {"La": 1.61, "Ru": -0.51, "Pd": -0.79, "Ge": -0.08}, "charges_of_unlike_sites_e": {"Pd1": -0.62, "Pd2": -0.88, "Ge1": -0.03, "Ge2": -0.04, "Ge3": -0.13}, "mean_basin_volumes_Å3": {"La": 21.3, "Ru": 19.9, "Pd": 20.0, "Ge": 17.3}}, "structure": {"cell": {"a": 4.295, "c": 10.386}, "sites": [["La", "2g", 0, 0.5, 0.2552], ["Ru", "1a", 0, 0, 0], ["Pd", "1b", 0.5, 0.5, 0], ["Pd", "2g", 0, 0.5, 0.6303], ["Ge", "1c", 0.5, 0.5, 0.5], ["Ge", "1d", 0, 0, 0.5], ["Ge", "2g", 0, 0.5, 0.8742]], "relaxed_in": "r²SCAN", "starting_structure": "a calculated one from the Alexandria database"}, "ground_state": {"method": "r²SCAN", "program": "our DFT code", "energy_above_hull_meV_per_atom": 19, "magnetic_order": "none"}, "run_times": {"this_property": ["Our DFT code, r²SCAN single point with Bader charges (10 atoms, 486 k-points): 55 s on 4 vCPUs (AMD EPYC)."]}}